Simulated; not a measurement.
{"step": "H in the O vacancy → the vacancy + H on a nearby anion, in a cell of charge +1", "site": "a vacancy of O", "place": "2.1 Å into the amorphous HfO₂ from interface 1, monolayer WS₂ under amorphous HfO₂", "stack": "amorphous HfO₂ on monolayer WS₂", "series": ["the reactions of one O vacancy (at O124, a vacancy of O) in a stack of amorphous HfO₂ on monolayer WS₂, by the reagent", "the step H in the O vacancy → the vacancy + H on a nearby anion, in a cell of charge +1, at the O vacancy of amorphous HfO₂ in a stack of amorphous HfO₂ on monolayer WS₂, by its depth at interface 1, monolayer WS₂ under amorphous HfO₂", "H in the O vacancy → the vacancy + H on a nearby anion, in a cell of charge +1, at the vacancy that O124 leaves in a stack of amorphous HfO₂ on monolayer MoS₂, and in stacks of the same bonding, by the sheet's metal"], "model": "The clean cell has 198 atoms and is 12.7 × 11.0 Å in the plane. It repeats 6 Å of monolayer WS₂ and 13 Å of amorphous HfO₂, with no vacuum. The periodic stack alternates unstrained monolayer WS₂ with amorphous HfO₂, whose outermost O atoms are 11 Å apart, across van der Waals gaps. One S atom has a weak bond of 2.9 Å to an exposed Hf. The oxide's faces have 2.9 hydroxyl groups per nm². The oxide was melted and quenched alone, between flat walls, on the learned potential NEP89, and then annealed on the learned potential PET-MAD, while a restraint kept the film from polarising along the normal. This one was chosen from 8 that r²SCAN+rVV10 relaxed, by their energies, gaps, built-in fields and odd coordinations. It was made with Mo, of which W then replaced all. r²SCAN+rVV10 aged it by keeping whichever of 294 local disturbances lowered it without ordering the glass further, and relaxed its atoms and its period. It is one model of many possible local structures.", "method": "Plane-wave PAW DFT in our DFT code, with waves that fade out about a cutoff of 510 eV and end at 561, the one k-point (¼, ¼, ¼) and 0.01 eV of Gaussian smearing. A model of springs sketched routes for this step, with its possible partners and the sides from which they meet. A learned potential followed those, and proposed 4 routes. The meta-GGA r²SCAN took a single point at each one's top, and relaxed the ends of the lowest 2, with all atoms free in a fixed lattice. It ran a climbing-image nudged elastic band of five inner images on 1 of them. The screened hybrid HSE06 then relaxed that route's ends and band again. The values in the double range-separated hybrid HISS are single points on HSE06's structures. In this stack r²SCAN has rVV10 and HSE06 has D3(BJ), and the others have no dispersion. A charge's periodic images are removed by this study's own solution of Komsa and Pasquarello's model for layered dielectrics. A band edge is the bulk's in the same functional, lined up by the potential in its layer. In the model that corrects for periodic images, the sheet has its bulk crystal's permittivities over one layer's spacing, and a further 0.6 Å of vacuum, with smoothed edges, parts it from the insulator on each side. That width was fitted to the far atoms' potentials in 58 charged states of such stacks with glasses, and in five with h-BN. Every functional's start, top and end were solved with a search for lower electronic states. This is one step at one site of one model, and another mechanism can be lower. The energies have no vibrations, tunnelling or temperature.", "known_errors": "Against 10 measured activation energies of H₂'s reaction with dangling bonds and of the H's loss, with zero-point terms, HSE06 was 0.35 eV off on average (16% of their size). That missed our marks, but beat predicting no change between like cases. The others' mean misses were: HISS 0.36 eV (17%), r²SCAN 0.39 eV (18%). At the Si and Ge of a channel, its barriers counted from H₂ in the gas were on average 0.33 eV too low (21%), and its energies to free an H atom 0.48 eV too high (18%). Some of the measured barriers count from H₂ dissolved in the oxide, which could move that first error by 0.1 eV (6%) either way. Those are all in Si, SiGe, SiC or SiO₂, and no other material's, passivant's or step's energy was checked. In 162 cases drawn at random, a wider search from another seed found a top over 0.1 eV lower in r²SCAN for 11, by up to 1.05 eV (65% of its barrier). In 124 cases, VASP's r²SCAN barrier on the same structures differed by 0.01 eV on average (0.9%).", "notes": ["In r²SCAN another route's end, with the products placed otherwise, lies 0.27 eV under this one's, so the barrier from there is that much higher.", "The two paths differ in whether Hf77–O121 changes, so some of the functionals' spread may come from that.", "In r²SCAN the end has an electron in the stack's own bands, or on atoms further from the site. Its energy then may depend on this thin cell, so no barrier or reaction energy uses it."], "conventions": "The reaction energy is the end's less the start's. Each is this route's own local minimum, with the reactants or the products side by side, and their lowest form can lie well under it. Atoms keep their numbers in the clean stack, but for added ones and the site's own H, which follow those, and z runs across the layers. Each near atom is given in one periodic image, so a bond may cross the cell's edge. An IAO charge is an atom's charge in our DFT code's intrinsic atomic orbitals. This thin cell's gap is wider than the bulk's, so it can hold a carrier on atoms that it would leave in a thick layer.", "bonds_in_HSE06": {"broken": ["Hf69–H199", "Hf73–H199"], "formed": ["O183–H199"]}, "barrier_eV": {"HSE06": 2.56, "HISS": 2.75, "r²SCAN": 2.51}, "reverse_barrier_eV": {"HSE06": 0.3, "HISS": 0.38}, "reaction_energy_eV": {"HSE06": 2.27, "HISS": 2.37}, "agreement_of_the_functionals": {"spread_of_the_barrier": "0.24 eV, or 9% of HSE06's barrier", "all_give_the_reaction_energy_one_sign": true}, "paths": {"HSE06": {"distance_along_it_angstrom": [0.0, 0.37, 0.9, 1.3, 1.85, 2.34, 2.8], "uncorrected_energy_eV": [0.0, 0.02, 0.41, 1.21, 2.56, 2.29, 2.26], "lengths_angstrom": {"Hf53–H199": [2.64, 2.48, 2.21, 2.1, 2.12, 2.36, 2.47], "Hf69–H199": [2.09, 2.18, 2.33, 2.49, 2.73, 2.94, 3.05], "Hf73–H199": [2.07, 2.11, 2.56, 2.92, 3.3, 3.73, 3.93], "O183–H199": [2.78, 2.7, 2.34, 1.9, 1.23, 0.99, 0.98]}}, "r²SCAN": {"note": "These energies are of the electronic state that the band followed. With the atoms unmoved, the search for lower states lowered the end by 0.16 eV. Only the start, top and end were searched.", "distance_along_it_angstrom": [0.0, 0.7, 1.43, 2.17, 2.72, 3.35, 3.98], "uncorrected_energy_eV": [0.0, 0.03, 0.75, 2.51, 2.25, 2.21, 2.18], "lengths_angstrom": {"Hf53–H199": [2.65, 2.49, 2.12, 2.12, 2.44, 2.56, 2.57], "Hf69–H199": [2.08, 2.16, 2.4, 2.75, 3.0, 3.09, 3.1], "Hf73–H199": [2.07, 2.13, 2.79, 3.35, 3.84, 4.02, 4.05], "Hf77–O121": [3.38, 3.4, 3.28, 3.24, 3.13, 2.68, 2.49], "O183–H199": [2.8, 2.72, 2.13, 1.23, 0.99, 0.98, 0.98]}}}, "hydrogen's_vibrations_in_r²SCAN": {"moving_atoms_with_all_others_held": ["H199"], "harmonic_modes_per_cm": {"start": [704, 1176, 1231], "top": ["1306i", 783, 1373], "end": [533, 868, 3384]}, "zero_point_energy_to_add_eV": {"barrier": {"H": -0.059, "D": -0.042}, "reverse_barrier": {"H": -0.163, "D": -0.115}, "reaction_energy": {"H": 0.104, "D": 0.073}}}, "rates": {"about": "Estimates as (kT/h) exp(−barrier/kT), with any zero-point term above, and with no entropy or tunnelling. They are for atoms that already lie as at that end, so the supply of a reactant isn't in them. A barrier under 0.15 eV has none, nor has a path with no top between its ends, or an end that is held or that lies over a dip. The isotope ratio is from the harmonic partition functions of the modes above. An error of 0.1 eV is a factor of 18 at 125 °C, and of 6 at 400 °C.", "forward at 125 °C": {"log10_per_second": {"HSE06": -18.7, "HISS": -21.1, "r²SCAN": -18.1}, "spread_in_decades": 3.0, "rate_over_that_with_D_for_every_moving_H": 1.8}, "forward at 400 °C": {"log10_per_second": {"HSE06": -5.6, "HISS": -7.0, "r²SCAN": -5.2}, "spread_in_decades": 1.8, "rate_over_that_with_D_for_every_moving_H": 1.5}, "reverse at 125 °C": {"log10_per_second": {"HISS": 10.2}, "rate_over_that_with_D_for_every_moving_H": 4.4}, "reverse at 400 °C": {"log10_per_second": {"HISS": 11.5}, "rate_over_that_with_D_for_every_moving_H": 2.6}}, "electrons_in_HSE06": {"gap of monolayer WS₂, eV": 2.07, "start": {"iao_charges": {"H199": -0.32, "Hf53": 1.58, "Hf73": 1.44, "Hf69": 1.48, "O183": -0.75}}, "top": {"iao_charges": {"H199": 0.11, "Hf53": 1.44, "Hf73": 1.32, "Hf69": 1.39, "O183": -0.78}, "localised orbitals over the valence edge of monolayer WS₂": [{"eV": 1.58, "spin": "both", "filling": 1.0, "largest_shares": {"H199": 0.32, "Hf73": 0.13, "O183": 0.12, "Hf69": 0.09}}]}, "end": {"iao_charges": {"H199": 0.36, "Hf53": 1.39, "Hf73": 1.22, "Hf69": 1.35, "O183": -0.78}, "localised orbitals over the valence edge of monolayer WS₂": [{"eV": 2.05, "spin": "both", "filling": 1.0, "largest_shares": {"Hf73": 0.21, "H199": 0.15, "Hf53": 0.13, "Hf69": 0.11}}]}}, "ends_in_HSE06": {"start": [{"atom": "H199", "bonds_angstrom": {"Hf73": 2.069, "Hf69": 2.088}, "bond_angles_degrees": [103.7]}, {"atom": "Hf53", "bonds_angstrom": {"O183": 1.941, "O110": 1.982, "O120": 2.054, "O157": 2.142, "O155": 2.313, "O180": 2.753}}, {"atom": "Hf73", "bonds_angstrom": {"O105": 1.96, "O178": 1.992, "O170": 2.018, "H199": 2.069, "O157": 2.113, "O141": 2.266}}, {"atom": "Hf69", "bonds_angstrom": {"O160": 1.951, "O129": 2.016, "O190": 2.052, "H199": 2.088, "O178": 2.143, "O166": 2.233}}, {"atom": "O183", "bonds_angstrom": {"Hf53": 1.941, "Hf77": 1.995}, "bond_angles_degrees": [137.7]}], "end": [{"atom": "H199", "bonds_angstrom": {"O183": 0.981}}, {"atom": "Hf53", "bonds_angstrom": {"O110": 1.964, "O157": 2.045, "O120": 2.134, "O183": 2.162, "O155": 2.301, "O180": 2.724}}, {"atom": "Hf73", "bonds_angstrom": {"O105": 1.969, "O178": 1.986, "O170": 2.025, "O157": 2.124, "O141": 2.371}}, {"atom": "Hf69", "bonds_angstrom": {"O160": 1.965, "O129": 2.011, "O190": 2.058, "O178": 2.097, "O166": 2.241}}, {"atom": "O183", "bonds_angstrom": {"H199": 0.981, "Hf77": 2.12, "Hf53": 2.162}, "bond_angles_degrees": [96.5, 104.9, 135.0]}]}, "near_atoms_in_HSE06_angstrom": {"start": {"H199": [-0.01, -1.28, 0.56], "O183": [0.37, 1.4, -0.05], "Hf53": [1.86, 0.55, 0.86], "O160": [-2.43, -0.25, -0.59], "Hf69": [-2.02, -1.84, 0.46], "Hf77": [-1.28, 2.42, 0.44], "O110": [0.99, 0.4, 2.64], "O95": [-2.0, 0.98, 1.76], "O157": [2.38, -1.49, 1.25], "Hf73": [0.97, -3.05, 1.0], "S7": [-0.47, -0.89, -3.24], "O178": [-0.67, -3.43, -0.05], "O129": [-1.81, -2.1, 2.45], "O120": [2.55, 2.29, 1.71], "S21": [1.12, 1.87, -3.26], "O105": [0.83, -2.64, 2.91], "O155": [4.02, 0.69, 0.06], "Hf93": [2.07, -1.12, 3.56], "O121": [1.63, 4.15, -0.25], "H191": [4.11, 1.26, -0.72], "H194": [0.74, 4.31, -0.58], "O138": [-1.18, 4.33, -0.22], "Hf88": [1.89, 1.98, 3.74], "O180": [3.54, 0.42, 3.04]}, "top, those over 0.1 Å from the start": {"H199": [0.0, 0.0, 0.0], "O183": [0.23, 1.21, -0.06], "Hf53": [1.89, 0.4, 0.87], "O157": [2.5, -1.53, 1.33], "O178": [-0.68, -3.34, 0.0], "O121": [1.53, 4.04, -0.21]}, "end, those over 0.1 Å from the start": {"H199": [-0.19, 0.45, -0.46], "O183": [0.24, 1.28, -0.15], "Hf53": [1.9, 0.34, 0.86], "Hf77": [-1.37, 2.53, 0.44], "O157": [2.51, -1.55, 1.35], "Hf73": [1.03, -3.02, 0.92], "O120": [2.51, 2.22, 1.66], "O121": [1.49, 3.99, -0.2], "O138": [-1.26, 4.4, -0.26]}}, "run_times": ["r²SCAN relaxation in our DFT code (198 atoms): 143 s on 16 vCPUs (AMD EPYC).", "r²SCAN single point with a search for lower states in our DFT code, 4 runs (198 atoms): 217 to 1,180 s each on 16 vCPUs (AMD EPYC, Intel Xeon).", "sketches of the reaction's routes from a model of springs: 4 s on 2 vCPUs (Intel Xeon).", "searches for saddles and their ends with a learned potential, and not DFT (198 atoms): 35 s on one shared H100.", "r²SCAN single point in our DFT code, 4 runs (198 atoms): 52 to 95 s each on 16 vCPUs (AMD EPYC, Intel Xeon 6975P-C).", "r²SCAN relaxation of a reaction's end in our DFT code, 4 runs (198 atoms): 304 to 987 s each on 16 vCPUs (AMD EPYC 9755, Intel Xeon, Intel Xeon 6975P-C).", "r²SCAN elastic band in our DFT code (198 atoms): 3,900 s on 16 vCPUs (Intel Xeon).", "HSE06 relaxation in our DFT code (198 atoms): 1,190 s on 16 vCPUs (AMD EPYC).", "HSE06 single point with a search for lower states in our DFT code (198 atoms): 57 s on one H200.", "HSE06 relaxation of a reaction's end in our DFT code, 2 runs (198 atoms): 1,005 to 3,707 s each on 16 vCPUs (AMD EPYC 9755, Intel Xeon).", "HSE06 elastic band in our DFT code (198 atoms): 4,272 s on 32 vCPUs (Intel Xeon).", "HSE06 single point with a search for lower states in our DFT code, 3 runs (198 atoms): 55 to 78 s each on one H100.", "HISS single point with a search for lower states in our DFT code, 4 runs (198 atoms): 75 to 91 s each on one H100.", "r²SCAN displacements of hydrogen in our DFT code, 3 runs (198 atoms): 208 to 512 s each on 16 vCPUs (AMD EPYC, Intel Xeon)."]}